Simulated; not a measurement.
{"formula": "In2SbAs", "space_group": "I-42d", "property": "Mössbauer parameters", "of": {"nucleus": "121Sb"}, "method": {"name": "r²SCAN+rVV10", "program": "dft", "known_error": "In our tests its isomer shifts missed 16 measured ones by 0.5 mm/s on average, and its quadrupole couplings missed 83 measured ones of various elements, three of them Sb's, by 10% in the median."}, "notes": ["The parameters are for atoms at rest. Velocities are for the γ ray of 37.13 keV. The coupling is eQVzz, for the ground level's tabulated quadrupole moment Q of −543 mb (Stone, IAEA, INDC(NDS)-0833, 2021).", "The isomer shift is against InSb, from the density at the nucleus by a straight line that is fitted to the measured shifts of 16 sites. In our tests that line put InSb itself at +0.47 mm/s, and not at zero. How well it ranks similar crystals hasn't been tested.", "Spin–orbit coupling is left out, which can move the gradients at and beside In and Sb. In our tests it moved some heavy elements' by next to nothing, and Bi's in Bi₂Se₃ by over half."], "caution": "The crystal's structure or ground state is in some doubt; see the notes after the results.", "values": {"sites": {"Sb": {"isomer_shift_mm_per_s": 0.51, "quadrupole_coupling_mm_per_s": 0.58, "Vzz_1e21_V_per_m2": -1.33, "asymmetry": 0, "Vzz_axis": "along c"}}}, "structure": {"cell": {"a": 6.307, "c": 12.569}, "sites": [["In", "8d", 0.2728, 0.25, 0.125], ["Sb", "4a", 0, 0, 0], ["As", "4b", 0, 0, 0.5]], "relaxed_in": "r²SCAN+rVV10", "starting_structure": "a calculated one from the Alexandria database"}, "ground_state": {"method": "r²SCAN+rVV10", "program": "dft", "energy_above_hull_meV_per_atom": 9, "magnetic_order": "none"}, "notes_on_the_results": {"notes": ["By Löwdin's projections, Sb's valence shell holds 1.46 s and 3.54 p electrons, of which the p orbital along the axis of Vzz holds 1.19 electrons, and the two across it 1.18 each on average. These counts move charge from anions to cations, so they compare only between sites with like neighbours, and to about 0.03 electron. In our tests an imbalance of under 0.2 electron followed the gradient poorly. In a few test crystals an s electron was worth about −19 mm/s of shift, and a p electron +1.", "The remaining notes are on the crystal's structure and ground state.", "In r²SCAN+rVV10, a gap as narrow as this crystal's is often half the real one, or less."]}, "run_times": {"this_property": ["r²SCAN+rVV10 single point with electric field gradients, 2 runs (8 atoms): 14 s (800 k-points) and 20 s (1,600 k-points) on 16 vCPUs (AMD EPYC).", "r²SCAN+rVV10 single point (8 atoms, 392 k-points): 39 s on 4 vCPUs (AMD EPYC).", "Together these used 12 vCPU-minutes."]}}